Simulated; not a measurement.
{"material": "La3Al", "space_group": "Pm-3m (221)", "method": "Plane-wave PAW DFT in our DFT code, on a perfect, fully ordered crystal, which may really be disordered, or stable only at another pressure or temperature. The main method, r²SCAN, relaxed it at 0 K within its space group, and searched its primitive cell for a lower electronic or magnetic state. Its Fermi surface is in r²SCAN, PBEsol, LAK (the meta-GGA of Lebeda, Aschebrock and Kümmel), HSE06 and r²SCAN with spin–orbit coupling, all from that structure and any moments, with no further search. Spin–orbit coupling is left out unless it's named. The interpolated bands were cut into sheets at a row of energies, for a thermal mean at 295 K, and Chambers's formula was summed over the electrons' semiclassical orbits on them, without magnetic breakdown. Except in any section on phonons, the scattering isn't calculated. Every state is assumed to have either the same mean free path λ or the same relaxation time, whose size then cancels from the weak-field Hall coefficient.", "definitions": "The Hall tensor R is that of E = (R B) × J, and is negative for electrons. Its mean is a third of its trace. The Hall density is 1/|eR|, from that mean, and counts the carriers only for a single round pocket. ρλ is the resistivity times an equal path, and its mean is that of the mean conductivity. The Hall mobility is the size of the mean R over the mean resistivity, so in an anisotropic metal it mixes directions. It's left out where the anisotropy is extreme, or puts it above the mobility for every choice of axes. The ballistic conductance is per area of the named plane. x lies along a, y in the plane of a and b, and z at right angles to both.", "tests": "Our tests, as shares of a Hall tensor's largest component (or of 0.5e-10 m³/C, if that is more), for assumed scattering: in the main method, finer meshes and sheets moved about 4,000 metals' tensors at 0 K by a median 0.3%, about one in 100 by over 10%, and the worst by 56%. Our own sum over the triangles stands in for the orbits where the usual sheets failed, where ρλ differs over tenfold between directions, or where the tensors at 0 and 295 K lie very far apart. In PBEsol, VASP with BoltzTraP2 repeated 131 cells of up to 8 atoms within a median 2.5% for equal paths and 5% for equal times, though a tenth were over about 20% off, and the worst 73%. The finer settings moved the mean transverse magnetoresistance at 100 T nm by a median 0.3% of itself and up to 20%, where it's over 0.001%. HSE06's k-mesh is twice as coarse as the others', and neither it nor the phonons' meshes were tested.", "lab_check": "Our Hall coefficients missed their lab check, which was fixed beforehand for equal paths. In 15 nonmagnetic compounds at room temperature, two of them silicides and none an aluminide, the main method's differed from the measured ones by a median 59%, with one sign wrong, and 5 of 14 elements' signs were wrong too. For equal times the compounds' differed by 57%, with no sign wrong. With the phonons' own scattering they differed by 39%, with no sign wrong, in the 14 that gave a value. Most of the measurements are of films or were read off figures, and three doubtful ones were left out. Other studies of three of our worst misses, which we looked for only afterwards, differ from those used by up to tenfold and lie nearer to ours, so these figures may overstate our errors up to twofold.", "series": ["The Al–La system: Hall coefficients", "Crystals in Pm-3m with 1 Al and 3 X in the primitive cell: Hall coefficients"], "doubts": ["Some of these results are doubtful; see the notes after them."], "with_the_phonons'_scattering": {"method": "The linearised Boltzmann equation was solved at 295 K, at each functional's own 0 K lattice and without spin–orbit coupling, with harmonic phonons and their couplings from density-functional perturbation theory. It leaves out thermal expansion, anharmonicity, defects and all other scattering. The mean free path is ρλ over the resistivity, averaged over three axes.", "doubts": ["Some of these results are doubtful; see the notes after them."], "by_method": {"PBEsol": {"Hall_coefficient_1e-10_m3_C": -0.536, "resistivity_uohm_cm": 98.5, "mean_free_path_nm": 1.11, "Hall_mobility_cm2_V_s": 0.54, "cell_lengths_A": [4.886, 4.886, 4.886]}, "RPBE": {"Hall_coefficient_1e-10_m3_C": -0.921, "resistivity_uohm_cm": 123.0, "mean_free_path_nm": 0.972, "Hall_mobility_cm2_V_s": 0.75, "cell_lengths_A": [5.048, 5.048, 5.048]}}, "no_result": {"r²SCAN": "Its harmonic phonons have imaginary modes, of up to 5.2i meV, beside which the scattering has no converged value."}, "the_resistivity's_lab_check": "This method missed its lab check. At room temperature the main method differed from the measured phonon-limited resistivities of 10 compounds by a factor of 1.6 on average (7 too low). Studies of one compound can differ by 70%. It differed from 16 less certain values, most of which include defects' resistance, by a factor of 1.9 on average (15 too low).", "notes_on_the_results": {"doubts": ["In PBEsol and RPBE its mean free path is only a few atomic spacings, where the Boltzmann equation is unreliable.", "In PBEsol the program warned that its phonons hadn't converged with their meshes."]}}, "Hall_coefficient_at_295_K_for_assumed_scattering_1e-10_m3_C": {"r²SCAN": {"equal_mean_free_paths": -1.04, "equal_relaxation_times": -0.788}, "PBEsol": {"equal_mean_free_paths": -0.721, "equal_relaxation_times": -0.27}, "LAK": {"equal_mean_free_paths": -1.07, "equal_relaxation_times": -1.16}, "HSE06": {"equal_mean_free_paths": -0.299, "equal_relaxation_times": -0.166}, "r²SCAN with spin–orbit coupling": {"equal_mean_free_paths": -1.11, "equal_relaxation_times": -0.751}}, "its_mean_for_equal_paths": {"sign": "All 5 methods with a value have it negative, though they share that assumption.", "range_across_methods_1e-10_m3_C": 0.811, "as_percent_of_their_mean_size": 96.0}, "from_that_mean": {"r²SCAN": {"sign": "as of electrons", "Hall_density_1e22_per_cm3": 6.0, "Hall_density_per_atom": 1.86, "Hall_mobility_for_each_nm_of_path_cm2_V_s": 0.907}, "PBEsol": {"sign": "as of electrons", "Hall_density_1e22_per_cm3": 8.65, "Hall_density_per_atom": 2.68, "Hall_mobility_for_each_nm_of_path_cm2_V_s": 0.618}, "LAK": {"sign": "as of electrons", "Hall_density_1e22_per_cm3": 5.83, "Hall_density_per_atom": 1.81, "Hall_mobility_for_each_nm_of_path_cm2_V_s": 0.89}, "HSE06": {"sign": "as of electrons", "Hall_density_1e22_per_cm3": 20.9, "Hall_density_per_atom": 6.47, "Hall_mobility_for_each_nm_of_path_cm2_V_s": 0.255}, "r²SCAN with spin–orbit coupling": {"sign": "as of electrons", "Hall_density_1e22_per_cm3": 5.62, "Hall_density_per_atom": 1.74, "Hall_mobility_for_each_nm_of_path_cm2_V_s": 0.94}}, "by_band_in_r²SCAN_for_equal_paths": {"about": "The bands near the Fermi level, upwards in energy, but for those with next to no part. Two that a screw axis sticks together on a face of the zone count as one.", "bands": [{"percent_of_the_conductivity": 2.7, "part_of_the_mean_Hall_coefficient_1e-10_m3_C": 0.504}, {"percent_of_the_conductivity": 54.8, "part_of_the_mean_Hall_coefficient_1e-10_m3_C": 0.836}, {"percent_of_the_conductivity": 42.5, "part_of_the_mean_Hall_coefficient_1e-10_m3_C": -2.38}]}, "magnetoresistance": {"about": "The rise of the resistivity in a field, in % and to no finer than 0.001, for equal paths. It depends only on the field times the path. A mean is over fields and currents along x, y and z. These values have no lab check.", "transverse_mean": {"r²SCAN": {"100 T nm": 1.8, "1000 T nm": 41.0}, "PBEsol": {"100 T nm": 1.9, "1000 T nm": 45.0}, "LAK": {"100 T nm": 1.6, "1000 T nm": 33.0}, "HSE06": {"100 T nm": 1.7, "1000 T nm": 40.0}, "r²SCAN with spin–orbit coupling": {"100 T nm": 1.7, "1000 T nm": 40.0}}, "longitudinal_mean": {"r²SCAN": {"100 T nm": 1.5, "1000 T nm": 31.0}, "PBEsol": {"100 T nm": 1.5, "1000 T nm": 37.0}, "LAK": {"100 T nm": 1.0, "1000 T nm": 18.0}, "HSE06": {"100 T nm": 1.3, "1000 T nm": 27.0}, "r²SCAN with spin–orbit coupling": {"100 T nm": 1.3, "1000 T nm": 30.0}}}, "Fermi_surface": {"r²SCAN": {"rho_lambda_1e-16_ohm_m2": 11.5, "mean_speed_1e5_m_s": 4.0, "ballistic_conductance_1e15_S_m2": {"(001)": 0.629, "(110)": 0.65, "(111)": 0.663}}, "PBEsol": {"rho_lambda_1e-16_ohm_m2": 11.7, "mean_speed_1e5_m_s": 4.01, "ballistic_conductance_1e15_S_m2": {"(001)": 0.62, "(110)": 0.639, "(111)": 0.656}}, "LAK": {"rho_lambda_1e-16_ohm_m2": 12.0, "mean_speed_1e5_m_s": 4.02, "ballistic_conductance_1e15_S_m2": {"(001)": 0.596, "(110)": 0.623, "(111)": 0.629}}, "HSE06": {"rho_lambda_1e-16_ohm_m2": 11.7, "mean_speed_1e5_m_s": 4.53, "ballistic_conductance_1e15_S_m2": {"(001)": 0.61, "(110)": 0.638, "(111)": 0.65}}, "r²SCAN with spin–orbit coupling": {"rho_lambda_1e-16_ohm_m2": 11.8, "mean_speed_1e5_m_s": 3.92, "ballistic_conductance_1e15_S_m2": {"(001)": 0.609, "(110)": 0.633, "(111)": 0.645}}}, "at_0_K": {"Hall_coefficient_1e-10_m3_C": {"r²SCAN": {"equal_mean_free_paths": -1.15, "equal_relaxation_times": -0.757}}, "largest_change_of_a_component_with_finer_meshes_and_sheets_in_r²SCAN": {"equal_mean_free_paths": {"1e-10_m3_C": 0.006, "percent_of_the_largest_component": 0.5}, "equal_relaxation_times": {"1e-10_m3_C": 0.0, "percent_of_the_largest_component": 0.0}}}, "copper_calculated_likewise": {"Hall_coefficient_at_295_K_1e-10_m3_C": {"with_the_phonons'_scattering": {"r²SCAN": -0.399, "PBEsol": -0.389, "RPBE": -0.477}, "equal_mean_free_paths": {"r²SCAN": -0.357, "PBEsol": -0.358, "LAK": -0.35, "HSE06": -0.375}, "equal_relaxation_times": {"r²SCAN": -0.452, "PBEsol": -0.453, "LAK": -0.444, "HSE06": -0.472}}, "transverse_magnetoresistance_at_100_T_nm_percent": {"r²SCAN": 0.027, "PBEsol": 0.027, "LAK": 0.027, "HSE06": 0.028}}, "structure_in_r²SCAN": {"conventional_cell": {"lengths_A": [4.9878, 4.9878, 4.9878], "angles_deg": [90.0, 90.0, 90.0]}, "primitive_vectors_A": [[4.9878, 0.0, 0.0], [0.0, 4.9878, 0.0], [0.0, 0.0, 4.9878]], "fractional_sites": [["La", 0.0, 0.5, 0.5], ["La", 0.5, 0.0, 0.5], ["La", 0.5, 0.5, 0.0], ["Al", 0.0, 0.0, 0.0]]}, "notes_on_the_results": {"doubts": ["In HSE06 the program warned of a possible lower state, with a gap or unpaired spins, though true metals can get that warning too. None was searched for.", "Its lattice has imaginary harmonic phonons at 295 K in r²SCAN, of up to 5.2i meV. Whether the real crystal keeps this structure wasn't calculated. In r²SCAN the program warned that its phonons hadn't converged with their meshes."]}, "run_times": ["r²SCAN relaxation of the crystal, with a search for lower electronic states, in our DFT code (4 atoms): 80 s on 32 vCPUs (Intel Xeon).", "r²SCAN Fermi sheets at 295 K, with their orbits in a magnetic field, in our DFT code (4 atoms): 510 s on 16 vCPUs (Intel Xeon).", "r²SCAN Fermi sheets at 0 K, with their orbits in a magnetic field, in our DFT code, 2 runs (4 atoms): 28 to 70 s each on 16 vCPUs (AMD EPYC 9755).", "PBEsol Fermi sheets at 295 K, with their orbits in a magnetic field, in our DFT code (4 atoms): 577 s on 16 vCPUs (AMD EPYC 9755).", "LAK Fermi sheets at 295 K, with their orbits in a magnetic field, in our DFT code (4 atoms): 151 s on 16 vCPUs (Intel Xeon).", "HSE06 Fermi sheets at 295 K, with their orbits in a magnetic field, in our DFT code (4 atoms): 377 s on 16 vCPUs (AMD EPYC 9755).", "r²SCAN with spin–orbit coupling Fermi sheets at 295 K, with their orbits in a magnetic field, in our DFT code (4 atoms): 122 s on 16 vCPUs (Intel Xeon).", "r²SCAN phonons and their Hall coefficient, in our DFT code (4 atoms): 374 s on 32 vCPUs (AMD EPYC).", "PBEsol relaxation of the crystal, with a search for lower electronic states, in our DFT code (4 atoms): 14 s on 32 vCPUs (AMD EPYC).", "PBEsol phonons and their Hall coefficient, in our DFT code (4 atoms): 238 s on 32 vCPUs (Intel Xeon).", "RPBE relaxation of the crystal, with a search for lower electronic states, in our DFT code (4 atoms): 58 s on 32 vCPUs (Intel Xeon).", "RPBE phonons and their Hall coefficient, in our DFT code (4 atoms): 166 s on 32 vCPUs (AMD EPYC)."]}